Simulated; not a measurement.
{"formula": "LiCo2TeO6", "space_group": "P1", "property": "magnetic ground state among collinear orders", "method": {"name": "r²SCAN+U (U = 2.3 eV on Co)", "program": "dft", "known_error": "On oxides and halides with a U in our tests, it told rightly whether a magnet has a net moment or is an antiferromagnet in 158 of 184, missed measured ordered moments by 0.3 μB on average, and gave an order to 10 of 11 that really have none. Its competing phases and elements may have used any of our builds. Put on one zero, their energies agreed within 0.13 meV per atom in nine of ten, but about one magnetic run in fifty ended in another state."}, "notes": ["The moments are spins alone, and a site's is that within a sphere whose radius is about 0.4 of its atom's shortest bond.", "A label such as Co1 counts that element's sites, in the structure's order.", "The values with spin–orbit coupling rest on a further run, with no atom moved and the spins started along c. All the others leave it out.", "In our tests on oxides, the gap in r²SCAN with a U missed measured ones by 0.5 eV on average, and was about as often too wide as too narrow.", "With a U, an order of the d orbitals can distort a crystal far more than it really does."], "caution": "Some of these results are doubtful; see the notes after them.", "structure": {"cell": {"a": 5.096, "b": 5.136, "c": 5.43, "alpha": 91.66, "beta": 116.43, "gamma": 119.27}, "sites": [["Li", "1a", 0, 0, 0], ["Co", "1a", 0.4428, 0.2089, 0.6623], ["Co", "1a", 0.4579, 0.7203, 0.1769], ["Te", "1a", 0.0512, 0.514, 0.5759], ["O", "1a", 0.2399, 0.8998, 0.8504], ["O", "1a", 0.2499, 0.7753, 0.3734], ["O", "1a", 0.5202, 0.6044, 0.856], ["O", "1a", 0.5919, 0.438, 0.3661], ["O", "1a", 0.9395, 0.3193, 0.8455], ["O", "1a", 0.9416, 0.1301, 0.3687]], "relaxed_in": "r²SCAN+U (U = 2.3 eV on Co)", "starting_structure": "a calculated one from the Alexandria database"}, "values": {"magnetic_order": "ferrimagnetic", "kind_of_order_is_decided_in_this_method": false, "net_moment_μB_per_formula_unit": 1.0, "magnetisation_T": 0.11, "site_moments_μB": {"Co1": -2.5, "Co2": 2.93, "O6": 0.06, "O2": 0.14, "O4": 0.07, "O1": 0.06, "O5": 0.06, "O3": 0.12}, "with_spin_orbit": {"sizes_of_spin_moments_μB": {"Co": {"from": 2.5, "to": 2.93}}, "net_spin_moment_μB_per_formula_unit": 1.0}, "without_it_on_the_same_k_points": {"sizes_of_spin_moments_μB": {"Co": {"from": 2.5, "to": 2.93}}, "net_spin_moment_μB_per_formula_unit": 1.0}, "list_of_orders": [{"order": "the ground state's order (spins opposed in all of the Co1–Co2 pairs at 3.71 Å, all at 3.76 Å, all at 3.80 Å and none of the Co1–Co1 pairs at 5.10 Å)", "energy_meV_per_magnetic_atom": -69}, {"order": "spins opposed in all of the Co1–Co2 pairs at 3.71 Å, half at 3.76 Å, none at 3.80 Å and all of the Co1–Co1 pairs at 5.10 Å", "energy_meV_per_magnetic_atom": -54}, {"order": "spins opposed in all of the Co1–Co2 pairs at 3.71 Å, half at 3.76 Å, all at 3.80 Å and none of the Co1–Co1 pairs at 5.10 Å", "energy_meV_per_magnetic_atom": -53}, {"order": "parallel spins", "energy_meV_per_magnetic_atom": 0}]}, "ground_state": {"method": "r²SCAN+U", "program": "dft", "energy_above_hull_meV_per_atom": 87}, "notes_on_the_results": {"notes": ["By their coarse meshes of k-points, the list's energies can be several meV off.", "The crystal's relaxation began in space group R3 with 10 atoms in the primitive cell, and didn't keep that symmetry.", "The crystal lies 87 meV per atom above another structure of this formula, one from our own calculations in space group P31c.", "Spins are opposed in all of the Co1–Co2 pairs at 3.64 Å and in all at 3.73 Å.", "This is the lowest state found from 17 collinear starts. The list's distances and energies, per Co, are from rougher runs with fewer k-points, on the structure relaxed from parallel spins. With the two compared states relaxed and with the full k-points, this state lies 80 meV per Co below parallel spins. The list leaves out further states, from −46 up.", "The electrons with a U may settle in several states, and this is the lowest that a search found in this cell. The orbitals with a U have less symmetry than the starting structure, and the atoms were free to follow. A run that starts from free atoms' orbitals, with high parallel spins, ends instead in a metal. That lies 163 meV per atom above the lowest state that a search of the orbitals finds, with both on a starting guess that a learned potential had relaxed and DFT hadn't."]}}